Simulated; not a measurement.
{"formula": "TlBF4", "space_group": "Pnma", "property": "band gap", "method": {"name": "HSE06, without phonons or spin–orbit coupling, but for the values that name the coupling", "program": "dft", "known_error": "In our tests on ten halides of Tl or Pb, HSE06 without spin–orbit coupling missed the measured gap by 0.3 eV on average, either way."}, "notes": ["HSE06's band edges were sought on its k-mesh, at points where the ground state's bands lie at or near their edges, and where its own levels pointed to a narrower gap. So a place that symmetry doesn't fix is usually taken from those bands, and is only rough.", "The change that spin–orbit coupling makes to the gap is from HSE06 made self-consistent with it.", "In our tests on five halides of Tl or Pb, HSE06's gap with the coupling was 0.4 to 1.0 eV narrower than the measured one.", "Coordinates of k are in the reciprocal axes of the conventional cell."], "values": {"band_gap_eV": 6.86, "gap_type": "indirect", "valence_top_at": "near k = (0, 0.33, 0)", "conduction_bottom_at": "zone-boundary point k = (0, 0.5, 0.5)", "least_direct_gap_eV": 6.94, "least_direct_gap_at": "zone-boundary point k = (0, 0.5, 0.5)", "band_gap_with_spin_orbit_eV": 6.58, "least_direct_gap_with_spin_orbit_eV": 6.66}, "structure": {"cell": {"a": 9.136, "b": 5.56, "c": 7.265}, "sites": [["Tl", "4c", 0.1839, 0.25, 0.1653], ["B", "4c", 0.0655, 0.25, 0.6914], ["F", "4c", 0.1807, 0.25, 0.5641], ["F", "4c", 0.4305, 0.25, 0.8968], ["F", "8d", 0.0778, 0.0444, 0.8044]], "relaxed_in": "r²SCAN", "starting_structure": "a measured one from the Crystallography Open Database"}, "ground_state": {"method": "r²SCAN", "program": "dft", "energy_above_hull_meV_per_atom": 0, "band_gap_eV": 6.13, "band_gap_with_spin_orbit_eV": 5.81, "magnetic_order": "none"}, "run_times": {"this_property": ["HSE06 single point with band energies, 2 runs (24 atoms): 15 s (12 k-points, bands at 1 k-point) and 22 s (18 k-points, bands at 8 k-points) on 16 vCPUs (AMD EPYC).", "HSE06+SOC single point with band energies (24 atoms, 12 k-points, bands at 1 k-point): 73 s on 32 vCPUs (AMD EPYC).", "Together these used 49 vCPU-minutes."]}}